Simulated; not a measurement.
{"formula": "Li4GeO4", "space_group": "Cmcm", "property": "point defect", "of": {"defect": "Sb on Ge's site"}, "method": {"name": "HSE06 supercell at one k-point, with the atoms held where r²SCAN left them after a search in PBEsol, and corrected for its size", "program": "VASP 6.6.1, with our DFT code for the band gap and the permittivities, and pydefect 0.10.1 for the correction"}, "notes": ["Charges from +1 to −1 were calculated, in a supercell of 72 atoms whose images lie 9.5 Å apart. There, at one mean-value k-point, away from Γ, VASP relaxed nine defect structures with PBEsol, and then, with r²SCAN, the best at each charge that the defect held. A relaxation stops, often at its first step in the second functional, once it is predicted to gain under 4 meV more in the first or 8 meV in the second, and that gain is counted. One that runs out of steps may have up to 50 meV left. The size correction (after Kumagai and Oba) uses a static permittivity of 6.5 to 7.4 by axis.", "Only the nearest neighbours are listed, so longer bonds may be left out.", "The remaining notes are on the crystal's structure and ground state.", "The gap in r²SCAN is typically 20 to 30% too narrow, by our tests."], "caution": "Some of these results are doubtful; see the notes after them.", "values": {"host_band_gap_eV": 6.19, "stable_charges": [1, 0, -1], "transition_levels": [{"charges": "+1/0", "above_valence_band_eV": 3.87, "below_conduction_band_eV": 2.33}, {"charges": "0/-1", "above_valence_band_eV": 4.68, "below_conduction_band_eV": 1.51}]}, "structure": {"cell": {"a": 7.754, "b": 7.307, "c": 6.038}, "sites": [["Li", "8e", 0.1612, 0, 0], ["Li", "8g", 0.1474, 0.2721, 0.25], ["Ge", "4c", 0, 0.6601, 0.25], ["O", "8f", 0, 0.2042, 0.5067], ["O", "8g", 0.1951, 0.5366, 0.25]], "relaxed_in": "r²SCAN", "starting_structure": "a measured one from the Crystallography Open Database"}, "ground_state": {"method": "r²SCAN", "program": "our DFT code", "energy_above_hull_meV_per_atom": 0, "magnetic_order": "none"}, "notes_on_the_results": {"notes": ["VASP then ran HSE06 on three of the defect's structures and on the perfect cell, with the atoms held. Those are the states that were stable in r²SCAN or might become so, and the hybrid hasn't tested any other charge. The valence-band top is the perfect cell's highest level, moved by r²SCAN's step from its k-point to the true top, and the gap of 6.2 eV is HSE06's by our DFT code.", "As the Fermi level rises through the gap, the defect's charge goes from +1 to 0, then −1. (+1/0) lies 3.87 eV above the valence-band top and 2.33 eV below the conduction-band bottom. (0/−1) lies 4.68 eV above the valence-band top and 1.51 eV below the conduction-band bottom.", "Counting from the valence-band top, the study from r²SCAN's energies, in the same gap, has (+1/0) at 3.71 eV; (0/−1) at 4.68 eV.", "At a charge of +1, it has 4 O at 1.88 Å, where Ge had 4 O at 1.77 Å. At a charge of 0, with one unpaired electron and 82% of the atoms' spin on two O and one Sb, it has 4 O at 1.95 to 2.00 Å, where Ge had 4 O at 1.77 Å, and lies 0.3 Å off the site. At a charge of −1, it has 4 O at 2.00 to 2.10 Å, where Ge had 4 O at 1.77 Å, and lies 0.4 Å off the site.", "HSE06 often makes so wide a gap too narrow, by a few tenths of an eV or, in the widest, by over 2 eV, so levels may lie further from one edge or both than is given, and one just inside the true gap may be missed.", "The remaining notes are on the crystal's structure and ground state.", "Learned potentials relaxed some other structures of this formula and put them higher, and DFT didn't calculate them, so one may still be lower."], "on_the_method": {"known_error": "Twenty donors' levels were 0.13 eV from measured ones on average, but the eight deeper than 0.1 eV were 0.3 off and the worst 1.2."}}, "run_times": {"this_property": ["Our DFT code, r²SCAN single point (18 atoms, 60 k-points): 8 s on 4 vCPUs (Intel Xeon 6975P-C).", "Our DFT code, HSE06 single point (18 atoms, 32 k-points): 9 s on 16 vCPUs (AMD EPYC 9R45).", "Our DFT code, r²SCAN single point with band energies (18 atoms, 108 k-points, bands at 4 k-points): 9 s on 4 vCPUs (Intel Xeon 6975P-C).", "Our DFT code, r²SCAN DFPT Γ-point phonons, permittivity and Born charges with their ground state (18 atoms, 60 k-points, further k-points of its own for the field's response): 24 s on 16 vCPUs (AMD EPYC).", "pydefect, finite-size charge corrections, 10 runs: 2 to 4 s each on 4 vCPUs, summing to 24 s.", "Its runs, timed or not, include those on the perfect crystal, and the semilocal search for the defect's structures."]}}